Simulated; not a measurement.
{"formula": "MgZn3S4", "space_group": "I-42m", "property": "point defect", "of": {"defect": "interstitial H"}, "method": {"name": "DD-RSH-CAM supercell at one k-point, with the atoms held where r²SCAN left them after a search in PBEsol, and corrected for its size", "program": "VASP 6.6.1, with our DFT code for the band gap and the permittivities, and pydefect 0.10.1 for the correction", "known_error": "Hydrogen's levels were 0.13 eV from measured ones on average in eight semiconductors, though in wide gaps it came out deep where a shallow state is also seen."}, "notes": ["Charges from +1 to −1 were calculated, in a supercell of 48 atoms whose images lie 10.2 Å apart. There, at one mean-value k-point, away from Γ, VASP relaxed ten defect structures with PBEsol, and then, with r²SCAN, the best at each charge that the defect held. A relaxation stops, often at its first step in the second functional, once it is predicted to gain under 4 meV more in the first or 8 meV in the second, and that gain is counted. One that runs out of steps may have up to 50 meV left. The size correction (after Kumagai and Oba) uses a static permittivity of 7.9 to 8.0 by axis.", "Only its likeliest places were calculated, so a lower one may have been missed. Only the nearest neighbours are listed, so longer bonds may be left out.", "The remaining notes are on the crystal's structure and ground state.", "The gap in r²SCAN is typically 20 to 30% too narrow, by our tests."], "structure": {"cell": {"a": 5.459, "c": 10.907}, "sites": [["Mg", "2a", 0, 0, 0], ["Zn", "2b", 0, 0, 0.5], ["Zn", "4d", 0, 0.5, 0.25], ["S", "8i", 0.2423, 0.2423, 0.3718]], "relaxed_in": "r²SCAN", "starting_structure": "a calculated one from the Alexandria database"}, "values": {"host_band_gap_eV": 4.41, "stable_charges": [1, -1], "transition_levels": [{"charges": "+1/-1", "above_valence_band_eV": 2.77, "below_conduction_band_eV": 1.64}]}, "ground_state": {"method": "r²SCAN", "program": "our DFT code", "energy_above_hull_meV_per_atom": 17, "magnetic_order": "none"}, "notes_on_the_results": {"notes": ["VASP then ran DD-RSH-CAM on three of the defect's structures and on the perfect cell, with the atoms held. Those are the states that were stable in r²SCAN or might become so, and the hybrid hasn't tested any other charge. The valence-band top is the perfect cell's highest level, moved by r²SCAN's step from its k-point to the true top, and the gap of 4.4 eV is DD-RSH-CAM's by our DFT code. DD-RSH-CAM's share of exact exchange falls from 100% at short range to 20% at long range, which is the inverse of the crystal's electronic permittivity, and is half way between at 0.4 Å.", "As the Fermi level rises through the gap, the defect's charge goes from +1 to −1. (+1/−1) lies 2.77 eV above the valence-band top and 1.64 eV below the conduction-band bottom. It takes more than one electron at once (negative U), and there the charge 0 lies 0.59 eV higher.", "Counting from the valence-band top, the study from r²SCAN's energies, in HSE06's gap of 3.6 eV, has (+1/−1) at 2.25 eV. That puts (+1/−1) 1.37 eV below HSE06's conduction-band bottom.", "At a charge of +1, it has 1 S at 1.36 Å, and one Zn atom has moved 0.7 Å away from it. At a charge of −1, it has 2 Zn at 1.77 to 2.15 Å and 1 Mg at 1.93 Å."]}, "run_times": {"this_property": ["Our DFT code, r²SCAN DFPT permittivity and Born charges with their ground state (8 atoms, 5×5×5 k-mesh, further k-points of its own for the field's response): 6 s on 16 vCPUs (AMD EPYC).", "Our DFT code, RPA@r²SCAN dielectric matrix at one q-point with its ground state (8 atoms, 4 k-points, 678 empty bands, 150 eV screening cutoff): 18 s on 16 vCPUs (Intel Xeon).", "Our DFT code, DD-RSH-CAM single point (8 atoms, 75 k-points): 23 s on 16 vCPUs (AMD EPYC).", "Our DFT code, r²SCAN single point (8 atoms, 75 k-points): 7 s on 4 vCPUs (AMD EPYC).", "Our DFT code, HSE06 single point (8 atoms, 75 k-points): 20 s on 16 vCPUs (AMD EPYC).", "Our DFT code, r²SCAN single point with band energies (8 atoms, 147 k-points, bands at 4 k-points): 10 s on 4 vCPUs (AMD EPYC).", "Our DFT code, r²SCAN DFPT Γ-point phonons, permittivity and Born charges with their ground state (8 atoms, 5×5×5 k-mesh, further k-points of its own for the field's response): 21 s on 16 vCPUs (AMD EPYC).", "pydefect, finite-size charge corrections, 12 runs: 2 to 3 s each on 4 vCPUs, summing to 28 s.", "Its runs, timed or not, include those on the perfect crystal, and the semilocal search for the defect's structures."]}}